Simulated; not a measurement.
{"material": "amorphous SiO₂/largely crystalline HfO₂ with an oxide layer of 75% Sm and 25% Zr", "family": "dipole layers between amorphous silica and largely crystalline hafnia", "design": {"dopant": "Zr", "codopant": "Sm", "share": 75}, "added_cations_1e14_per_cm2": {"Sm": 5.44, "Zr": 1.81}, "method": "Learned potentials made this structure. NEP89 quenched the two films, and PET-MAD relaxed them, and then, with every mass set to 25 u, melted the middle of the stack at 5000 K, held it at 3200 K for 4.5 ps, cooled it to 1400 K in 9 ps and then to 100 K, and relaxed it. r²SCAN in our DFT code at 500 eV (PAW, Γ point, dipole correction) then relaxed it for up to 12 steps, towards 0.12 eV/Å. Atoms tagged 0 stayed where the potentials put them, and those tagged 2 moved as one body. The undoped stacks' and crystalline oxides' values were calculated beforehand in our DFT code, with the same PAW files. A threshold shift is the vacuum step of a blank, which is the same stack with a layer of HfO₂, less this stack's. The learned potential is poor for open 4f shells, so it melted Y in place of Sm, and only the DFT relaxation tells the two apart. There Sm is trivalent, with its 4f electrons held in the core, so their levels are left out of the gap.", "check_against_measurements": "This method missed its check: for six elements, differences between mean shifts were 0.32 V off, where 0.25 was allowed and predicting no change gives 0.44. That supports a large change's direction, and not its size. The other quantities are unchecked. No measured shift was compared for Sm. No measured shift was compared for Zr.", "limits": "There is no silicon channel, gate metal or fixed charge, and the layer was put at the interface by hand. The potentials have no explicit long-range electrostatics. PET-MAD's energies favour large dipoles more than r²SCAN's do, so it probably exaggerates differences between layers. The slab's free faces can set its gap. The melt's height is fixed by an assumed volume for each oxide, which the added thickness mostly repeats.", "note": "This is one small glass. Its step scatters from glass to glass by 0.6 to 1.2 V, depending on the layer, so only the mean of many is a prediction. A state's shares are as our DFT code divides it among the atoms, and another division would give other shares.", "caution": "Some of these results are doubtful; see the notes after them.", "zero_of_the_shifts": "The blank only adds HfO₂ to HfO₂, which should shift nothing, yet its vacuum step lies 0.26 ± 0.05 V from that of the stack with no layer, for an unknown cause. So the zero of these shifts is unsure by about that much, and those from the blank were mostly more negative than the measured ones.", "threshold_shift_of_all_cells_V": {"mean": -0.406, "standard_error": 0.067, "cells": 128, "mean_from_the_stack_with_no_layer": -0.142}, "r2SCAN": {"vacuum_step_hafnia_less_silica_eV": -0.296, "slab_gap_eV": 4.295, "highest_filled_state_shares": {"Si": 0.0, "O": 0.96, "Hf": 0.04, "Sm": 0.0, "Zr": 0.0}, "lowest_empty_state_shares": {"Si": 0.15, "O": 0.65, "Hf": 0.08, "Sm": 0.1, "Zr": 0.03}, "threshold_shift_V": -0.951, "largest_force_left_eV_per_angstrom": 0.177, "dopants": {"Sm": {"effective_coordination_number": 5.85, "oxygen_bond_angstrom": 2.339, "share_of_its_oxygens_on_Si": 0.33, "share_of_its_oxygens_on_Hf": 0.73}, "Zr": {"effective_coordination_number": 4.59, "oxygen_bond_angstrom": 2.034, "share_of_its_oxygens_on_Si": 0.1, "share_of_its_oxygens_on_Hf": 0.8}}, "Si_O_Si_bridges": 43, "oxygens_on_one_Si": 10, "O_O_bonds": 0}, "structure_from_the_learned_potentials": {"cell_angstrom": [10.5, 10.5, 29.0], "elements": "Si O O O O O O Si O Si O O Si O Si Si O O O O O O O Si O Si Si Si O Si O O Si O Si O O O Si Si O O O O O O Si Si O O O O O O Si Si O O O O O Si Si O O O O Si O Si O Si Hf O O Hf O O Hf Hf Hf O O Hf O O Hf O O O O O O Hf Hf O O Hf O O O O O O O O Hf O O Hf O O Hf Hf O O Hf O O O O O O Hf O Hf O O O Hf O O O Hf Hf Hf Hf O O O O O Hf Hf Sm O Zr Sm Sm O O O O Sm Sm O O O O O Sm O Zr O O", "tags": "111010101010111010011001010101100011111010010110000111001101001101000001211112221112221121212212111211121112221221221211222121111212212121212222111111111111111111111", "positions_angstrom": [[7.841, 3.842, 11.971], [1.435, 0.39, 10.79], [4.318, 4.475, 12.122], [4.388, 4.452, 6.041], [2.575, 6.275, 12.515], [7.135, 4.186, 5.974], [1.754, 2.868, 11.728], [8.097, 5.47, 6.349], [7.882, 2.319, 12.382], [2.338, 1.19, 5.785], [6.451, 0.963, 9.79], [5.652, 2.505, 7.418], [5.549, 7.457, 9.635], [6.966, 6.664, 9.781], [9.974, 5.855, 12.15], [0.326, 8.301, 8.41], [8.088, 9.507, 10.872], [5.387, 7.601, 8.018], [7.51, 8.94, 6.952], [6.229, 0.01, 12.309], [6.01, 7.831, 15.77], [2.685, 3.723, 7.753], [7.8, 0.941, 7.542], [1.336, 3.96, 10.556], [9.202, 10.196, 5.396], [6.636, 10.179, 10.788], [0.176, 9.542, 5.728], [3.478, 5.648, 11.367], [9.549, 5.746, 5.648], [2.53, 1.523, 11.174], [8.912, 6.92, 11.531], [5.148, 8.707, 5.756], [6.307, 1.23, 8.19], [0.181, 9.492, 7.342], [1.444, 9.288, 10.92], [6.714, 4.616, 12.823], [9.473, 8.126, 9.252], [4.427, 6.688, 10.511], [7.344, 5.221, 9.115], [5.132, 10.328, 6.013], [9.1, 4.621, 12.799], [1.743, 5.409, 5.813], [5.978, 4.854, 8.254], [2.627, 4.87, 10.225], [0.517, 6.892, 7.62], [3.25, 1.848, 9.71], [5.249, 4.307, 13.423], [0.481, 6.482, 6.046], [0.49, 7.967, 5.26], [2.345, 2.781, 5.327], [3.814, 0.568, 5.467], [5.594, 8.941, 10.389], [1.536, 8.62, 9.435], [0.222, 5.059, 10.962], [2.765, 4.144, 6.183], [6.256, 7.944, 6.688], [7.77, 4.234, 10.363], [4.114, 6.21, 16.712], [8.501, 5.274, 7.924], [3.489, 0.969, 12.331], [6.557, 0.323, 5.35], [7.849, 10.387, 6.281], [4.8, 6.788, 15.367], [0.02, 8.864, 11.582], [1.267, 0.123, 5.155], [0.955, 2.963, 9.317], [5.297, 0.058, 7.638], [2.272, 2.344, 8.498], [1.971, 1.234, 7.368], [5.749, 4.013, 6.864], [7.004, 6.656, 6.069], [9.187, 8.347, 10.816], [9.937, 2.262, 23.409], [1.809, 0.602, 20.15], [4.695, 7.393, 19.471], [0.712, 5.737, 19.735], [8.904, 6.929, 15.919], [3.539, 4.011, 23.836], [2.097, 7.51, 22.314], [4.688, 5.759, 23.402], [0.646, 2.691, 16.418], [7.013, 9.36, 18.08], [7.304, 0.422, 15.999], [9.935, 5.761, 23.418], [5.937, 5.76, 21.817], [5.979, 0.509, 23.784], [0.436, 2.343, 19.726], [1.707, 3.945, 20.282], [8.788, 7.512, 23.845], [2.522, 3.119, 15.769], [8.791, 0.518, 23.844], [1.717, 2.326, 18.17], [8.788, 4.01, 23.839], [4.686, 9.257, 23.408], [0.392, 9.236, 19.666], [0.687, 9.255, 21.833], [7.142, 3.938, 20.162], [8.348, 0.534, 18.329], [7.252, 5.709, 18.196], [0.73, 4.013, 23.782], [4.738, 4.251, 19.363], [1.877, 9.698, 14.178], [9.841, 4.258, 19.289], [3.215, 9.258, 22.02], [1.839, 7.566, 20.176], [0.19, 4.481, 15.785], [8.159, 3.872, 18.163], [8.466, 2.262, 22.02], [0.731, 0.511, 23.782], [7.352, 7.512, 22.311], [9.971, 7.408, 19.318], [3.539, 7.509, 23.835], [9.938, 9.261, 23.42], [5.967, 5.826, 19.744], [8.465, 9.264, 22.033], [3.211, 5.76, 22.019], [5.732, 9.23, 19.719], [0.694, 2.26, 21.827], [7.13, 7.612, 20.196], [9.775, 0.511, 19.826], [0.685, 5.764, 21.831], [3.218, 2.258, 22.026], [5.98, 4.016, 23.783], [5.649, 2.303, 19.668], [3.54, 0.507, 23.839], [3.122, 0.605, 18.502], [4.926, 0.066, 14.688], [2.711, 0.358, 16.454], [1.52, 7.797, 15.859], [7.353, 0.512, 22.316], [7.05, 2.197, 18.214], [8.464, 5.763, 22.03], [5.979, 7.506, 23.778], [5.767, 9.719, 16.346], [7.35, 4.013, 22.311], [1.865, 7.68, 13.853], [4.686, 2.26, 23.415], [7.126, 0.457, 20.101], [5.94, 2.266, 21.832], [8.054, 4.02, 16.145], [0.729, 7.512, 23.792], [5.94, 9.256, 21.826], [2.101, 4.009, 22.31], [2.102, 0.508, 22.312], [2.956, 7.535, 18.09], [9.618, 2.204, 17.873], [1.05, 9.77, 16.136], [6.77, 1.385, 14.028], [3.402, 4.093, 17.579], [4.574, 0.481, 19.991], [5.166, 5.458, 14.546], [3.902, 7.737, 14.357], [0.361, 1.115, 15.348], [8.382, 7.61, 17.844], [3.08, 1.431, 14.564], [2.58, 8.718, 11.88], [4.382, 2.097, 18.029], [1.924, 5.614, 18.203], [1.739, 9.401, 18.193], [4.458, 9.502, 17.909], [4.365, 9.445, 12.823], [9.723, 9.594, 17.644], [9.122, 5.276, 15.037], [0.124, 6.495, 13.478], [5.106, 2.83, 14.075]]}, "structure_after_r2SCAN": {"cell_angstrom": [10.5, 10.5, 29.0], "elements": "Si O O O O O O Si O Si O O Si O Si Si O O O O O O O Si O Si Si Si O Si O O Si O Si O O O Si Si O O O O O O Si Si O O O O O O Si Si O O O O O Si Si O O O O Si O Si O Si Hf O O Hf O O Hf Hf Hf O O Hf O O Hf O O O O O O Hf Hf O O Hf O O O O O O O O Hf O O Hf O O Hf Hf O O Hf O O O O O O Hf O Hf O O O Hf O O O Hf Hf Hf Hf O O O O O Hf Hf Sm O Zr Sm Sm O O O O Sm Sm O O O O O Sm O Zr O O", "tags": "111010101010111010011001010101100011111010010110000111001101001101000001211112221112221121212212111211121112221221221211222121111212212121212222111111111111111111111", "positions_angstrom": [[7.874, 3.665, 11.886], [1.435, 0.418, 10.688], [4.57, 4.67, 11.857], [4.388, 4.452, 6.041], [2.642, 6.282, 12.493], [7.135, 4.186, 5.974], [1.877, 2.856, 11.706], [8.097, 5.47, 6.349], [8.07, 2.157, 12.238], [2.338, 1.19, 5.785], [6.478, 1.023, 9.785], [5.652, 2.505, 7.418], [5.578, 7.533, 9.625], [6.945, 6.659, 9.79], [9.936, 5.842, 12.104], [0.326, 8.301, 8.41], [8.174, 9.579, 10.853], [5.387, 7.601, 8.018], [7.51, 8.94, 6.952], [6.321, 0.113, 12.324], [5.782, 7.915, 15.742], [2.685, 3.723, 7.753], [7.8, 0.941, 7.542], [1.376, 3.965, 10.564], [9.202, 10.196, 5.396], [6.738, 10.284, 10.822], [0.176, 9.542, 5.728], [3.496, 5.753, 11.274], [9.549, 5.746, 5.648], [2.586, 1.499, 11.061], [8.89, 6.927, 11.478], [5.148, 8.707, 5.756], [6.307, 1.23, 8.19], [0.181, 9.492, 7.342], [1.452, 9.318, 10.869], [6.736, 4.126, 13.017], [9.468, 8.129, 9.235], [4.357, 6.872, 10.435], [7.328, 5.226, 9.108], [5.132, 10.328, 6.013], [8.997, 4.631, 12.695], [1.743, 5.409, 5.813], [5.978, 4.854, 8.254], [2.623, 4.917, 10.188], [0.517, 6.892, 7.62], [3.319, 1.855, 9.634], [5.135, 4.392, 13.334], [0.481, 6.482, 6.046], [0.49, 7.967, 5.26], [2.345, 2.781, 5.327], [3.814, 0.568, 5.467], [5.717, 9.006, 10.384], [1.552, 8.62, 9.401], [0.205, 4.998, 10.956], [2.765, 4.144, 6.183], [6.256, 7.944, 6.688], [7.68, 4.211, 10.35], [3.86, 6.109, 16.404], [8.501, 5.274, 7.924], [3.567, 0.899, 12.148], [6.557, 0.323, 5.35], [7.849, 10.387, 6.281], [4.648, 6.851, 15.224], [0.056, 8.843, 11.545], [1.267, 0.123, 5.155], [0.982, 2.945, 9.344], [5.297, 0.058, 7.638], [2.272, 2.344, 8.498], [1.971, 1.234, 7.368], [5.749, 4.013, 6.864], [7.004, 6.656, 6.069], [9.202, 8.362, 10.801], [9.474, 2.268, 23.131], [1.366, 0.643, 19.896], [4.281, 7.38, 19.158], [0.241, 5.723, 19.451], [8.246, 6.786, 15.402], [3.076, 4.016, 23.558], [1.633, 7.515, 22.036], [4.224, 5.765, 23.124], [0.14, 2.655, 16.181], [6.568, 9.379, 17.91], [7.02, 0.446, 15.969], [9.472, 5.767, 23.139], [5.474, 5.766, 21.539], [5.516, 0.515, 23.505], [-0.013, 2.34, 19.473], [1.257, 3.946, 19.994], [8.324, 7.518, 23.566], [1.898, 3.235, 15.406], [8.327, 0.524, 23.566], [1.259, 2.324, 17.896], [8.325, 4.016, 23.561], [4.223, 9.262, 23.129], [-0.071, 9.196, 19.398], [0.223, 9.26, 21.554], [6.73, 3.948, 19.865], [7.905, 0.521, 18.098], [6.792, 5.632, 17.846], [0.267, 4.019, 23.504], [4.301, 4.217, 19.157], [1.417, 9.756, 13.954], [9.374, 4.248, 19.044], [2.751, 9.264, 21.742], [1.375, 7.565, 19.885], [-0.732, 4.394, 15.886], [7.71, 3.819, 17.893], [8.003, 2.268, 21.742], [0.267, 0.517, 23.504], [6.889, 7.517, 22.032], [9.521, 7.389, 18.99], [3.076, 7.515, 23.556], [9.474, 9.266, 23.141], [5.546, 5.812, 19.457], [8.002, 9.269, 21.755], [2.748, 5.766, 21.74], [5.263, 9.217, 19.486], [0.23, 2.266, 21.548], [6.68, 7.577, 19.921], [9.348, 0.469, 19.568], [0.222, 5.77, 21.552], [2.754, 2.264, 21.747], [5.517, 4.022, 23.504], [5.19, 2.289, 19.426], [3.076, 0.513, 23.56], [2.65, 0.622, 18.257], [4.694, 0.231, 14.57], [2.19, 0.47, 16.197], [1.226, 7.864, 15.672], [6.89, 0.518, 22.038], [6.604, 2.17, 18.007], [8.001, 5.768, 21.751], [5.516, 7.512, 23.5], [5.392, 9.816, 16.209], [6.887, 4.018, 22.032], [1.702, 7.764, 13.709], [4.222, 2.265, 23.136], [6.664, 0.465, 19.873], [5.476, 2.272, 21.554], [7.226, 3.675, 15.78], [0.266, 7.518, 23.514], [5.477, 9.261, 21.547], [1.638, 4.015, 22.031], [1.639, 0.514, 22.033], [2.496, 7.542, 17.736], [9.148, 2.185, 17.659], [0.566, 9.823, 15.883], [6.642, 1.716, 14.141], [2.968, 4.073, 17.279], [4.104, 0.479, 19.74], [5.293, 5.751, 14.214], [3.709, 7.875, 14.353], [-0.276, 1.094, 15.136], [7.906, 7.593, 17.416], [2.702, 1.504, 14.278], [2.586, 8.754, 11.818], [3.972, 2.054, 17.73], [1.414, 5.599, 17.878], [1.271, 9.466, 17.936], [3.999, 9.547, 17.64], [4.491, 9.384, 12.71], [9.281, 9.578, 17.326], [8.3, 5.028, 14.777], [0.137, 6.496, 13.356], [4.645, 3.054, 14.058]]}, "notes_on_the_results": {"known_limit": "Where our DFT code holds a lanthanide's 4f shell in the core, it uses pslibrary's PAW files with an added f projector. That projector was set by agreement with VASP, so a repeat in VASP isn't wholly independent. "}, "run_times": ["melt and quench of 2 cells with the learned potential PET-MAD, 64 runs (165 atoms): 2,221 to 6,675 s each on 4 vCPUs (AMD EPYC, Intel Xeon).", "r²SCAN relaxation in our DFT code, 128 runs (165 atoms): 161 to 1,222 s each on 16 vCPUs (AMD EPYC, Intel Xeon).", "HSE06 single point in our DFT code, 4 runs (165 atoms): 526 to 1,057 s each on 16 vCPUs (AMD EPYC, Intel Xeon)."]}